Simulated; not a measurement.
{"formula": "LaPuH2Cl4", "space_group": "P-6m2", "property": "refractive index and optical absorption", "method": {"name": "r²SCAN+rVV10 by independent particles, moved to HSE06's gap, without excitons, local fields, phonons or spin–orbit coupling", "program": "dft", "known_error": "We have no test on magnets, and in our tests on 54 other crystals with direct gaps over 1.2 eV, it missed the refractive index measured below the gap by 3% on average."}, "notes": ["Spin–orbit coupling, which is left out, splits a partly filled f shell, and may change the gap and this spectrum markedly.", "The onsets share the error of HSE06's gap. We have no test on such magnets, and in our tests on four magnetic dioxides of actinides HSE06 missed the measured gap by 0.3 eV on average.", "The remaining notes are on the crystal's structure and ground state.", "A partly filled 5f shell has several states in r²SCAN, and a calculation can end in one that is up to 0.1 eV per atom above the lowest, with another gap and another ranking of the magnetic orders.", "r²SCAN puts the filled 5f levels of plutonium too high and the empty ones too low, so the real gap may be much wider than r²SCAN's, as it was by 1.5 to 2 eV in our tests of three dioxides.", "With spin–orbit coupling a gap in r²SCAN+rVV10 is usually too narrow, so it needn't be nearer the real one than the gap without.", "r²SCAN+rVV10 can choose the wrong magnetic order, or give one to a crystal that really has none."], "caution": "Some of these results are doubtful; see the notes after them.", "values": {"refractive_index_at_long_wavelengths": 1.86, "electronic_permittivity": 3.47, "refractive_index_at_589_nm": 1.89, "refractive_index_at_589_nm_by_polarisation": {"across c": 1.93, "along c": 1.81}, "birefringence_at_long_wavelengths": 0.11, "birefringence_at_589_nm": 0.121, "abbe_number": 42, "onset_of_direct_absorption_at_1_per_μm_eV": 3.49, "onset_above_band_gap_eV": 0.05, "onset_of_direct_absorption_at_10_per_μm_eV": 5.94, "direct_absorption_at_589_nm_per_μm": 0, "efficiency_of_an_ideal_solar_cell_0.5_μm_thick_by_direct_absorption_percent": 0.7}, "structure": {"cell": {"a": 3.959, "c": 12.826}, "sites": [["La", "1a", 0, 0, 0], ["Pu", "1b", 0, 0, 0.5], ["H", "1c", "1/3", "2/3", 0], ["H", "1f", "2/3", "1/3", 0.5], ["Cl", "2h", "1/3", "2/3", 0.3652], ["Cl", "2i", "2/3", "1/3", 0.1408]], "relaxed_in": "r²SCAN+rVV10", "starting_structure": "a calculated one from the Open Quantum Materials Database"}, "ground_state": {"method": "r²SCAN+rVV10", "program": "dft", "energy_above_hull_meV_per_atom": 40, "magnetic_order": "antiferromagnetic", "kind_of_order_is_decided_in_this_method": false}, "notes_on_the_results": {"notes": ["Every transition is moved up by 2.55 eV, which makes the least direct gap 3.45 eV, as in HSE06. That is also its band gap, to within 0.02 eV.", "The transition across r²SCAN+rVV10's least direct gap is forbidden or nearly so: its Kane energy 2|p|²/m is under 0.01 eV. No transition at that point up to 3.0 eV higher has a mean Kane energy of 1 eV.", "Some polarisation reaches 1 per μm at 3.47 eV, but from 4.60 to 5.21 eV none does, and only at 5.25 eV do they all. By axis, it is first reached at 3.48 eV across c and 5.21 eV along c. In between, the strongest absorption falls back to 0.03 per μm, at 3.84 eV.", "Up to 10 eV, the mean ε₂, smoothed by 0.1 eV, has peaks of 1.2 at 6.1 eV, 5.4 at 7.7 eV and 5.1 at 9.3 eV.", "The shift exceeds the gap that it corrects, so the strength of the absorption near the edge is uncertain. Where that absorption is strong, the index is uncertain too, even at long wavelengths. In a magnet one shift for all transitions is crude, and those within an ion's own shell, which colour many such crystals, are missing. Its magnetic order, with its orbitals, has less symmetry than the given structure, and so adds to any difference between polarisations. Domains, or warmth, would average that part out. Local fields would lower the index and the absorption most for light polarised perpendicular to its layers. In our tests on four layered semiconductors, that index less the one within the layers was 0.2 to 0.6 too high, so a large birefringence may be half the real one, and a small one many times too small or of the wrong sign. With Pu, spin–orbit coupling could lower the edge by anything from almost nothing to about 1.2 eV, and no value from this spectrum is corrected for that. If p, d or f levels of Pu form a band edge, spin–orbit coupling mixes them, which can brighten a weak or forbidden transition, though not one that parity forbids, and can shrink the spread between polarisations. r²SCAN+rVV10 misplaces the f levels of La and Pu, so the transitions from or to them are unreliable.", "The order of its spins splits polarisations that the given structure makes alike, so the spread of the onsets is unsure, and the birefringence may owe something to that order.", "A weaker band lies below the main absorption, and the onset at 1 per μm may be either's.", "The remaining notes are on the crystal's structure and ground state.", "The ground state's moments on plutonium are the spins alone, without the orbital moments that spin–orbit coupling brings. The real moments on plutonium, and their order, may be quite different, or they may vanish.", "The magnetic order is undecided, since the states that were compared may fill their orbitals differently."]}, "run_times": {"this_property": ["HSE06 single point with band energies, 2 runs (32 atoms, 15 k-points, bands at 5 k-points, spin-polarised): 12 to 31 min each on 32 vCPUs (Intel Xeon).", "PBEsol+U single point, 2 runs (32 atoms, 9 k-points, spin-polarised): 52 to 90 s each on 4 vCPUs (Intel Xeon).", "PBEsol+U search for the lowest filling of the orbitals (32 atoms, 9 k-points, spin-polarised, light settings): 5.6 min on 4 vCPUs (Intel Xeon).", "r²SCAN+rVV10 single point with independent-particle optics, 2 runs (32 atoms, 144 k-points, spin-polarised): 4.3 min (1 k-point for the optics, 142 empty bands) and 1.9 h (227 empty bands, k·p interpolation between the k-points) on 16 vCPUs (Intel Xeon).", "Together these used 55 vCPU-hours."]}}